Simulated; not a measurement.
{"formula": "HoVO4", "space_group": "I4_1/amd", "property": "the elastic constants, and the bulk, shear and Young's moduli", "method": {"name": "small strains, starting from the crystal as relaxed in r²SCAN+D3", "program": "our DFT code", "run_in": "r²SCAN+D3", "as_run": ["Our DFT code strained the relaxed crystal, in r²SCAN+D3."], "in_general": "The cell is strained slightly along each independent direction, its atoms are relaxed, and the elastic constants are read from the stresses, in the ground state's own method and magnetic order. The moduli are Hill's means for a dense polycrystal at 0 K. They say how a perfect crystal gives at first, and nothing of when it yields or breaks. Our DFT code, VASP or ABINIT gives the forces and stresses, and our own scripts fit the constants to them. Outside our DFT code they also relax the atoms, and they correct VASP's stress for its cutoff.", "caveats": ["Our PAW files hold the 4f electrons of Ho in the core, as those of a trivalent ion, so its 4f moments and levels are left out unless a method treats that shell by name."]}, "notes": ["Our DFT code strained the relaxed crystal, in r²SCAN+D3."], "caution": "Some of these results are doubtful; see the notes after them.", "structure": {"origin_choice": 2, "cell": {"a": 7.069, "c": 6.239}, "sites": [["Ho", "4a", 0, 0.75, 0.125], ["V", "4b", 0, 0.25, 0.375], ["O", "16h", 0, 0.065, 0.2]], "relaxed_in": "r²SCAN+D3", "starting_structure": "a measured one from the Crystallography Open Database"}, "values": {"bulk_modulus_in_GPa": 151, "shear_modulus_in_GPa": 57, "Young's_modulus_in_GPa": 151}, "notes_on_the_results": {"notes": ["Elastic constants in GPa (atoms relaxed under strains of about 1%, x along a and y in the plane of a and b): C₁₁ = 278, C₁₂ = 54.7, C₁₃ = 93.4, C₃₃ = 339, C₄₄ = 51.1, C₆₆ = 19.0.", "A polycrystal, by Hill's mean: bulk modulus 151 GPa, shear modulus 56.5 GPa, Young's modulus 151 GPa, Poisson's ratio 0.33. The crystal is so anisotropic that the mean is only a rough guide, since Reuss's and Voigt's bounds put the shear modulus between 45.3 and 67.8 GPa."]}, "run_times": {"this_calculation": ["Our DFT code, r²SCAN+D3 relaxation in a fixed cell for the elastic constants, 2 runs (12 atoms, 5×5×5 k-mesh, 5 steps): 12 s each on 16 vCPUs.", "Our DFT code, r²SCAN+D3 relaxation in a fixed cell for the elastic constants, 2 runs (12 atoms, 5×5×5 k-mesh, 4 steps): 33 s each on 4 vCPUs (Intel Xeon).", "Together these used 11 vCPU-minutes."]}}